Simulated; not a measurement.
{"formula": "BaHfGeO5", "space_group": "C2/c", "property": "Bader charges", "method": {"name": "r²SCAN, with Bader's analysis of the density", "program": "our DFT code", "known_error": "In our tests on over 100 crystals, our DFT code's and VASP's mean charges of an element differed by 0.01 e in the median, and by about 0.3 e at most, in perchlorates, where our DFT code's match a calculation with all the electrons."}, "notes": ["A Bader charge is not an oxidation state: in a salt it's usually smaller, and in an alloy it also counts how the atoms share the space.", "Our own script averages the atoms' charges, and gives any maximum of the density on a bond between two like atoms of a non-metal or metalloid to those atoms.", "The values leave out spin–orbit coupling.", "The remaining notes are on the crystal's structure and ground state.", "The gap in r²SCAN is typically 20 to 30% too narrow, by our tests."], "structure": {"cell": {"a": 7.142, "b": 9.547, "c": 7.619, "beta": 113.71}, "sites": [["Ba", "4e", 0, 0.3315, 0.25], ["Hf", "4a", 0, 0, 0], ["Ge", "4e", 0, 0.6875, 0.25], ["O", "4e", 0, 0.0649, 0.25], ["O", "8f", 0.0906, 0.206, 0.6108], ["O", "8f", 0.192, 0.425, 0.9054]], "relaxed_in": "r²SCAN", "starting_structure": "a calculated one from the Alexandria database"}, "values": {"mean_charges_e": {"Ba": 1.62, "Hf": 2.74, "Ge": 2.45, "O": -1.36}, "mean_basin_volumes_Å3": {"Ba": 23.5, "Hf": 10.1, "Ge": 8.1, "O": 15.4}}, "ground_state": {"method": "r²SCAN", "program": "our DFT code", "energy_above_hull_meV_per_atom": 9, "magnetic_order": "none"}, "run_times": {"this_property": ["Our DFT code, r²SCAN single point with Bader charges (16 atoms, 180 k-points): 12 s on 16 vCPUs (AMD EPYC)."]}}